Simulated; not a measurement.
{"material": "amorphous C₅₀Si₅₀ at 2.487 g/cm³", "family": "covalent amorphous films", "design": {"base": "Si", "second": "C", "second_percent": 50, "third": null, "third_percent": 0, "fourth": null, "fourth_percent": 0, "packing": 96}, "nominal_atomic_percent": {"C": 50.0, "Si": 50.0}, "method": "One cell of this glass, which learned potentials quenched from the melt and DFT then relaxed. One cell's values scatter about the glass's. Springs hindered gas molecules from forming while it was hot, and where there is Si they also hinder any O from bonding to C or H. The density is an input. So fast a quench leaves far more dangling bonds than a real film has, and the composition may really crystallise or unmix. VASP then calculated the cells in r²SCAN+rVV10 at one k-point, without spin. A cell counts as relaxed if no force is over 0.15 eV/Å. A learned potential proposes how the ions follow a strain or a field, and directions in which it slides are pinned. That can leave one cell's modulus a fifth too high. The moduli are Voigt's averages, an upper bound. Neighbours are counted within 0.4 Å of the sum of their covalent radii but not across four-membered rings, and their means are over the atoms other than hydrogen. The mean bond length averages each kind of bond's median, and leaves out bonds to hydrogen. The formation energy is from the elements' crystals and molecules, whose runs had their own cutoff and k-meshes, with no correction. The electrons' responses are plain r²SCAN's. The spectrum is of independent electrons on a finer mesh, with the empty bands raised by HSE06's shift. The index is at 633 nm, from ε∞ in a finite field, with that spectrum's dispersion. A defect's absorption can pull a cell's index below √ε∞.", "check_against_measurements": {"summary": "Against measurements on deposited films, at their measured densities, this method's mean error, and its root-mean-square error in a change, were: Young's modulus 15% high and 31% (9 cases, and 4 with no value); index 31% high and 76% (10 cases, and 7 with no value); dielectric constant κ 4% low and 23% (13 cases, and 1 with no value). Over amorphous materials of all sorts, they were 1% high and 2% for 50 bond lengths, and 1% high and 13% for 53 coordination numbers. The index did no better than predicting no change. No formation energy or thermal conductivity was compared.", "properties": {"Young's modulus": {"bar": "missed, with an error in a change of 31%, against a bar of 22% and 143% for predicting no change", "least_change_taken_as_resolved": "37%"}, "dielectric constant κ": {"bar": "missed, with an error in a change of 23%, against a bar of 15% and 40% for predicting no change", "least_change_taken_as_resolved": "27%"}, "mean bond length": {"bar": "missed, with an error in a change of 2.7% among films, against a bar of 2% and 22% for predicting no change", "least_change_taken_as_resolved": "4%"}, "mean coordination number": {"bar": "missed, with an error in a change of 13% (15% among films), against a bar of 10% and 69% for predicting no change", "least_change_taken_as_resolved": "17%"}}, "failed": {"refractive index": "an error in a change of 76%, against a bar of 3.5% and 18% for predicting no change"}}, "atoms_in_the_cell": {"C": 50, "Si": 50}, "density_g_per_cm3": 2.487, "youngs_modulus_gpa": 218.213, "mean_coordination": 3.86, "mean_bond_length_angstrom": 1.942, "formation_energy_ev_per_atom": 0.253, "pressure_gpa": -14.733, "bulk_modulus_gpa": 97.946, "shear_modulus_gpa": 96.667, "failures": [], "structure_from_the_learned_potential": {"cubic_cell_side_angstrom": 11.021, "positions_angstrom": {"C": [[3.207, 7.031, 3.466], [7.42, 2.484, 2.367], [5.463, 6.774, 9.756], [0.085, 2.261, 6.579], [8.015, 7.721, 0.386], [5.323, 0.645, 4.03], [7.743, 9.543, 4.36], [5.57, 0.069, 7.146], [4.791, 2.665, 6.165], [6.045, 4.53, 4.621], [9.288, 1.917, 0.189], [2.224, 4.773, 1.843], [9.914, 0.398, 3.002], [6.465, 7.962, 6.769], [2.528, 1.012, 5.931], [6.641, 1.631, 9.61], [6.198, 4.826, 8.009], [3.473, 1.307, 9.107], [4.149, 3.725, 10.551], [3.768, 9.051, 8.215], [0.884, 3.5, 9.72], [4.296, 9.412, 5.09], [4.114, 3.135, 2.8], [0.682, 8.869, 8.207], [0.991, 10.453, 8.255], [10.361, 3.939, 1.495], [7.509, 2.354, 5.733], [0.179, 6.543, 10.72], [1.861, 7.495, 6.12], [0.174, 5.789, 3.334], [2.315, 0.005, 3.006], [9.243, 4.154, 4.618], [8.525, 6.317, 8.637], [2.61, 9.55, 10.753], [10.809, 10.156, 5.573], [8.655, 10.586, 9.255], [5.987, 9.722, 10.131], [9.623, 7.305, 5.847], [7.701, 10.388, 1.304], [4.725, 0.818, 0.993], [7.911, 6.905, 3.631], [0.966, 2.553, 3.633], [7.94, 4.901, 10.844], [1.831, 1.852, 0.732], [5.462, 5.88, 1.688], [9.046, 3.107, 8.304], [0.222, 5.247, 7.58], [2.498, 4.482, 5.211], [2.733, 5.911, 8.435], [5.677, 8.91, 2.288]], "Si": [[2.412, 7.842, 7.886], [9.556, 6.103, 4.297], [6.658, 6.734, 8.111], [0.126, 8.481, 6.259], [6.213, 3.813, 6.413], [2.535, 2.654, 10.158], [0.759, 0.387, 6.581], [4.271, 3.74, 4.67], [0.648, 0.738, 3.287], [9.125, 6.471, 10.492], [1.073, 5.384, 9.336], [5.848, 9.87, 3.94], [10.652, 3.879, 3.358], [9.401, 10.423, 4.39], [4.084, 4.497, 1.377], [5.424, 1.796, 2.505], [2.268, 2.907, 2.297], [3.445, 0.075, 4.464], [8.536, 3.503, 0.976], [7.633, 8.6, 2.307], [6.388, 5.911, 3.471], [2.797, 0.21, 1.228], [9.209, 2.848, 6.283], [5.013, 1.893, 10.328], [9.759, 6.281, 7.343], [0.465, 5.475, 1.43], [4.674, 7.368, 2.503], [4.622, 8.548, 9.802], [6.622, 6.334, 0.215], [7.586, 3.323, 4.111], [5.845, 10.323, 0.922], [8.446, 1.536, 9.597], [8.632, 0.911, 1.761], [2.721, 10.521, 9.11], [7.776, 7.994, 5.42], [5.09, 9.296, 6.8], [3.117, 8.044, 4.872], [6.021, 1.245, 5.725], [0.863, 8.504, 10.381], [3.945, 1.378, 7.228], [10.892, 3.382, 8.125], [6.51, 0.012, 8.815], [10.465, 10.046, 9.297], [4.547, 5.191, 9.174], [2.04, 5.605, 3.561], [0.041, 2.644, 0.287], [1.907, 5.61, 6.65], [1.579, 2.676, 5.384], [7.877, 4.482, 8.97], [7.823, 9.503, 10.658]]}}, "structure_relaxed_by_dft": {"cubic_cell_side_angstrom": 11.021, "positions_angstrom": {"C": [[3.197, 7.051, 3.435], [7.434, 2.452, 2.362], [5.427, 6.768, 9.769], [0.109, 2.286, 6.583], [7.984, 7.712, 0.283], [5.341, 0.62, 4.035], [7.728, 9.594, 4.577], [5.542, 0.111, 7.163], [4.806, 2.689, 6.146], [6.081, 4.54, 4.577], [9.305, 1.892, 0.188], [2.208, 4.761, 1.849], [9.919, 0.335, 2.994], [6.477, 8.055, 6.952], [2.545, 1.023, 5.941], [6.638, 1.651, 9.628], [6.181, 4.826, 8.013], [3.472, 1.32, 9.121], [4.138, 3.725, 10.565], [3.737, 9.065, 8.228], [0.883, 3.502, 9.738], [4.327, 9.386, 5.107], [4.117, 3.137, 2.798], [0.683, 8.877, 8.19], [0.998, 10.461, 8.263], [10.35, 3.939, 1.494], [7.525, 2.351, 5.729], [0.165, 6.542, 10.714], [1.873, 7.495, 6.109], [0.165, 5.816, 3.335], [2.319, 11.009, 3.024], [9.225, 4.194, 4.618], [8.514, 6.281, 8.632], [2.636, 9.572, 10.788], [10.825, 10.175, 5.569], [8.63, 10.594, 9.229], [5.968, 9.75, 10.129], [9.577, 7.333, 5.876], [7.727, 10.32, 1.311], [4.722, 0.81, 1.009], [7.997, 6.845, 3.271], [0.946, 2.537, 3.637], [7.924, 4.877, 10.856], [1.832, 1.829, 0.74], [5.45, 5.893, 1.692], [9.052, 3.094, 8.307], [0.218, 5.247, 7.564], [2.513, 4.487, 5.195], [2.731, 5.904, 8.44], [5.697, 8.879, 2.276]], "Si": [[2.398, 7.842, 7.889], [9.513, 6.161, 4.248], [6.643, 6.714, 8.188], [0.15, 8.497, 6.265], [6.241, 3.828, 6.394], [2.527, 2.647, 10.177], [0.772, 0.408, 6.588], [4.291, 3.754, 4.637], [0.646, 0.703, 3.312], [9.113, 6.433, 10.475], [1.066, 5.387, 9.334], [5.9, 9.84, 3.969], [10.649, 3.897, 3.362], [9.402, 10.383, 4.388], [4.06, 4.48, 1.382], [5.429, 1.784, 2.515], [2.263, 2.876, 2.302], [3.466, 0.068, 4.473], [8.539, 3.48, 0.986], [7.628, 8.425, 2.084], [6.544, 5.791, 3.312], [2.799, 0.172, 1.232], [9.22, 2.867, 6.292], [5.004, 1.894, 10.354], [9.75, 6.256, 7.34], [0.442, 5.477, 1.428], [4.597, 7.396, 2.391], [4.601, 8.557, 9.823], [6.598, 6.297, 0.179], [7.6, 3.302, 4.097], [5.84, 10.323, 0.936], [8.441, 1.546, 9.608], [8.644, 0.884, 1.753], [2.726, 10.528, 9.124], [7.848, 8.272, 5.814], [5.056, 9.341, 6.847], [3.122, 8.059, 4.853], [6.028, 1.246, 5.717], [0.83, 8.539, 10.379], [3.957, 1.403, 7.237], [10.903, 3.388, 8.137], [6.483, 0.041, 8.811], [10.443, 10.061, 9.251], [4.515, 5.174, 9.18], [2.03, 5.602, 3.563], [0.046, 2.635, 0.298], [1.907, 5.606, 6.646], [1.6, 2.681, 5.378], [7.862, 4.452, 8.98], [7.793, 9.508, 10.608]]}}, "run_times": ["melt and quenches on learned NEPs in LAMMPS, and an anneal on PET-MAD-S 1.6, 6 runs (100 atoms): 4,164 to 5,352 s each on 4 vCPUs (AMD EPYC).", "r²SCAN+rVV10 relaxation in VASP, 6 runs (100 atoms): 323 to 909 s each on 16 vCPUs (AMD EPYC, Intel Xeon).", "r²SCAN response to a field in VASP, 3 runs (100 atoms): 794 to 1,413 s each on 16 vCPUs (AMD EPYC, Intel Xeon).", "r²SCAN+rVV10 force constants in VASP, 2 runs (100 atoms): 594 to 780 s each on 16 vCPUs (AMD EPYC).", "r²SCAN+rVV10 elastic constants in VASP, 6 runs (100 atoms): 585 to 999 s each on 16 vCPUs (AMD EPYC, Intel Xeon).", "HSE06 levels in VASP, 4 runs (100 atoms): 76 to 119 s each on 16 vCPUs (AMD EPYC, Intel Xeon).", "r²SCAN optical spectrum in VASP, 4 runs (100 atoms): 270 to 477 s each on 16 vCPUs (AMD EPYC, Intel Xeon).", "r²SCAN+rVV10 force constants in VASP, with no result: 424 s on 16 vCPUs (AMD EPYC).", "r²SCAN response to a field in VASP, with no result: 47 s on 16 vCPUs (Intel Xeon)."]}